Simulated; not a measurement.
{"formula": "Ba4Zr3O10", "space_group": "I4/mmm", "property": "Seebeck coefficient against doping and temperature", "of": {"carriers": "holes"}, "method": {"name": "Boltzmann equation at a constant relaxation time, on HSE06's bands with spin–orbit coupling, as our own script fitted them to its levels and r²SCAN's", "program": "The DFT code and BoltzTraP2 26.3.1", "known_error": "In our only tests with gaps over 1 eV in r²SCAN, on three oxides and TiCoSb, whose gaps reach 2.2 eV, it fell short of all 14 measured coefficients, typically by a third. Our checks add no k-points between the lines that a note describes, so a value can occasionally be off by several times what they show, above all where many bands cross near an edge, as in a supercell."}, "notes": ["Each mass is that of one parabolic band with as many holes and the same conductivity or Seebeck coefficient.", "The values without an axis are for grains of all orientations side by side.", "While one sign of carrier conducts, the coefficient depends on how the relaxation time changes with energy, and not on its length. The second set of values has scattering in proportion to the density of states, which in doped crystals missed measurements by more, nearly always falling short, and sometimes had the wrong sign.", "Doping only moves the Fermi level in the static crystal's bands, which is crude at 10²¹ per cm³. Phonon drag and polarons are left out, and whether the crystal can be so doped or so heated isn't calculated.", "The remaining notes are on the crystal's structure and ground state.", "The gap in r²SCAN is typically 20 to 30% too narrow, by our tests."], "caution": "Some of these results are doubtful; see the notes after them.", "values": {"net_doping_per_cm3": [1e+18, 1e+19, 1e+20, 1e+21], "seebeck_coefficient_microvolt_per_K": {"300 K": [745, 547, 350, 158], "600 K": [810, 612, 413, 217], "900 K": [851, 652, 454, 257]}, "seebeck_coefficient_with_scattering_by_density_of_states_microvolt_per_K": {"300 K": [673, 475, 285, 139], "600 K": [773, 575, 378, 187], "900 K": [812, 614, 416, 219]}, "seebeck_coefficient_by_axis_microvolt_per_K": {"a": {"300 K": [755, 557, 359, 160], "600 K": [804, 606, 407, 208], "900 K": [843, 644, 446, 249]}, "c": {"300 K": [699, 501, null, null], "600 K": [null, null, null, null], "900 K": [null, null, null, null]}}, "conductivity_over_relaxation_time_1e18_per_ohm_m_s": {"300 K": [0.008, 0.08, 0.79, 7.3], "600 K": [0.0069, 0.069, 0.69, 6.7], "900 K": [0.0063, 0.063, 0.63, 6.1]}, "conductivity_over_relaxation_time_by_axis_1e18_per_ohm_m_s": {"a": {"300 K": [0.0099, 0.099, 0.98, 9.4], "600 K": [0.0086, 0.086, 0.86, 8.3], "900 K": [0.0075, 0.075, 0.75, 7.3]}, "c": {"300 K": [0.0043, 0.043, null, null], "600 K": [null, null, null, null], "900 K": [null, null, null, null]}}, "fermi_level_below_the_valence_band_top_eV": {"300 K": [-0.16, -0.1, -0.04, 0.04], "600 K": [-0.37, -0.25, -0.13, 0.0], "900 K": [-0.6, -0.42, -0.24, -0.05]}, "conductivity_mass_in_electron_masses": {"300 K": [3.5, 3.5, 3.6, 3.9], "600 K": [4.1, 4.1, 4.1, 4.2], "900 K": [4.5, 4.5, 4.5, 4.6]}, "seebeck_mass_in_electron_masses": {"300 K": [7.0, 7.0, 7.0, 6.6], "600 K": [5.8, 5.8, 5.8, 5.5], "900 K": [5.3, 5.3, 5.3, 5.2]}, "highest_power_factor_over_relaxation_time_1e10_W_per_m_K2_s": {"300 K": 18, "600 K": 31, "900 K": 40}, "doping_at_that_power_factor_per_cm3": {"300 K": 8e+20, "600 K": 1e+21, "900 K": 1e+21}, "seebeck_coefficient_at_that_power_factor_microvolt_per_K": {"300 K": 178, "600 K": 217, "900 K": 257}, "gap_of_these_bands_eV": 4.68}, "structure": {"cell": {"a": 4.204, "c": 30.258}, "sites": [["Ba", "4e", 0, 0, 0.2963], ["Ba", "4e", 0, 0, 0.4311], ["Zr", "2a", 0, 0, 0], ["Zr", "4e", 0, 0, 0.1399], ["O", "4c", 0, 0.5, 0], ["O", "4e", 0, 0, 0.0695], ["O", "4e", 0, 0, 0.2089], ["O", "8g", 0, 0.5, 0.139]], "relaxed_in": "r²SCAN", "starting_structure": "a calculated one from the Alexandria database"}, "ground_state": {"method": "r²SCAN", "program": "dft", "energy_above_hull_meV_per_atom": 0, "magnetic_order": "none"}, "notes_on_the_results": {"notes": ["The bands are r²SCAN's, corrected by a fit to HSE06's own levels at 36 k-points. Near the edges the fit misses a point that is left out of it by about 4 meV, on average.", "The bands have a gap of 4.68 eV, against a gap of 3.72 eV in r²SCAN with spin–orbit coupling.", "The sums count the calculated bands' states within 1.2 eV of the band edges, with BoltzTraP2's limit on the Fermi function's argument (fd._FD_XMAX) set to 60. For the second set, our script finds the mean squared velocity at each energy in bins of 0.005 meV, on up to eight randomly shifted k-meshes.", "BoltzTraP2 interpolated the bands from 186 k-points that symmetry leaves distinct, and misses further points near the edges by about 2 meV. The crystal's lattice planes lie up to 15.1 Å apart, so each k-point near a band edge was put on a line of 12 across the zone, at right angles to those planes. As a check, the sums were repeated with lines of half as many, and with a Fourier series that is smoother from one line to the next, each time with other random shifts. That changes the given tables of Seebeck coefficients and conductivities by 5% or less, with a coefficient's size taken as at least 86 μV/K and at most 500. Any that it changes by over 5%, or doesn't give, is null, as is an axis's coefficient wherever its conductivity is. So is any mass or power factor that rests on one, or itself changes by over 10%, or whose best doping isn't settled.", "The highest power factor is sought among the dopings of 10¹⁷ to 10²¹ per cm³ that give the coefficient the carriers' own sign, and leave the Fermi level within 0.5 eV of the gap. At 600 and 900 K it is still rising at one of those limits."]}, "run_times": {"this_property": ["r²SCAN+SOC single point with band energies, 6 runs (17 atoms, 49 k-points): from 10 s (bands at 6 k-points) to 68 s (bands at 69 k-points) on 16 vCPUs, summing to 3.5 min.", "Gaussian-process model of a hybrid's correction to the bands, 3 runs: 1 s each on 4 vCPUs (AMD EPYC), summing to 3 s.", "HSE06+SOC single point with band energies, 3 runs (17 atoms, 25 k-points, light settings): from 81 s (bands at 9 k-points) to 2.5 min (bands at 12 k-points) on 32 vCPUs (AMD EPYC), summing to 5.4 min.", "BoltzTraP2, band interpolation and Boltzmann transport, 3 runs (17 atoms, 22 bands): from 36 s (186 irreducible k-points) to 41 s (107 irreducible k-points) on 4 vCPUs (AMD EPYC), summing to 1.9 min.", "Together these used 3.9 vCPU-hours."]}}